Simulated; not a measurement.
{"formula": "InAlSb2", "space_group": "R3m", "property": "point defect", "of": {"defect": "Mg on In's site"}, "method": {"name": "r²SCAN+rVV10 supercell at one k-point, searched from several starting structures in PBEsol, corrected for its size, and set against HSE06's band edges", "program": "VASP 6.6.1, with our DFT code for the band edges and the permittivity, and pydefect 0.10.1 for the correction", "known_error": "Twenty-four acceptors' levels were 0.26 eV from measured ones on average, and mostly too deep; formation energies were 0.5 eV off for Schottky and Frenkel pairs, nearly all in halides, and a like calculation of neutral oxygen vacancies was 0.8 eV off."}, "notes": ["Charges from +1 to −1 were calculated, in a supercell of 48 atoms whose images lie 11.9 Å apart. There, at one mean-value k-point, away from Γ, VASP relaxed eight defect structures with PBEsol, and then, with r²SCAN+rVV10, the best at each charge that the defect held. A relaxation stops, often at its first step in the second functional, once it is predicted to gain under 4 meV more in the first or 8 meV in the second, and that gain is counted. One that runs out of steps may have up to 50 meV left. The size correction (after Kumagai and Oba) uses a static permittivity of 13.6 to 13.7 by axis.", "Only the nearest neighbours are listed, so longer bonds may be left out.", "The remaining notes are on the crystal's structure and ground state.", "Without spin–orbit coupling, a narrow gap in r²SCAN+rVV10 of a compound of Sb, Te, Hg or Tl can be too wide as well as too narrow.", "With spin–orbit coupling a gap in r²SCAN+rVV10 is usually too narrow, so it needn't be nearer the real one than the gap without."], "values": {"host_band_gap_eV": 1.16, "stable_charges": [0, -1], "transition_levels": [{"charges": "0/-1", "above_valence_band_eV": 0.03, "below_conduction_band_eV": 1.13, "kind": "shallow acceptor"}], "formation_energy_with_fermi_level_at_valence_band_top_eV": {"0": 0.7, "-1": 0.73}, "formation_energy_with_fermi_level_in_mid_gap_eV": 0.15, "growth_for_these_energies": {"favours_the_defect": "most", "chemical_potentials_from_elements_at_0_K_eV": {"Mg": -0.82, "In": -0.4}, "in_equilibrium_with": ["the phases into which the crystal would decompose, in its place", "elemental Sb", "solid InSb from the Materials Project", "solid Mg₃Sb₂ from the Materials Project"]}}, "structure": {"cell": {"a": 4.48, "c": 21.959}, "sites": [["In", "3a", 0, 0, 0], ["Al", "3a", 0, 0, 0.4989], ["Sb", "3a", 0, 0, 0.1285], ["Sb", "3a", 0, 0, 0.6199]], "relaxed_in": "r²SCAN+rVV10", "starting_structure": "a calculated one from the Alexandria database"}, "ground_state": {"method": "r²SCAN+rVV10", "program": "our DFT code", "energy_above_hull_meV_per_atom": 15, "magnetic_order": "none"}, "notes_on_the_results": {"notes": ["Aligned by the mean electrostatic potential, HSE06's valence-band top lies 0.16 eV below r²SCAN+rVV10's, and its conduction-band bottom 0.07 eV above r²SCAN+rVV10's, whose gap is 0.93 eV with the supercell's settings. These values leave out spin–orbit coupling, which narrows the ground state's gap by 0.22 eV. Unless it is said below, a deep level stays put while those edges move, so its depth changes by that edge's shift.", "The level (0/−1) is shallow: no deeper state of its hole was found by a search that began in PBEsol, and a hydrogen-like model with a calculated band mass of 0.38 free-electron masses binds it by roughly 0.027 eV.", "At a charge of −1, it has 4 Sb at 2.73 to 2.76 Å, where In had 4 Sb at 2.78 to 2.82 Å.", "These energies put the crystal 14 meV per atom above its competing phases of other formulas, which is within the functional's error, so it is taken as level with them, which narrows the chemical potentials' range or fixes them.", "With the Fermi level less than 0.44 eV below the conduction-band bottom its energy is below zero, so it would form until it had pushed the Fermi level back.", "The remaining notes are on the crystal's structure and ground state.", "The crystal lies 15 meV per atom above another structure of this formula, one from Alexandria in space group I-42d."]}, "run_times": {"this_property": ["Our DFT code, r²SCAN single point, 2 runs (4 atoms): 4 s (108 k-points) and 7 s (338 k-points) on 4 vCPUs (AMD EPYC).", "Our DFT code, r²SCAN single point with band energies, 3 runs (4 atoms, 196 k-points): from 6 s (bands at 3 k-points) to 10 s (bands at 98 k-points) on 4 vCPUs (AMD EPYC), summing to 25 s.", "Our DFT code, HSE06 single point (4 atoms, 108 k-points): 15 s on 16 vCPUs (AMD EPYC).", "Our DFT code, r²SCAN DFPT Γ-point phonons, permittivity and Born charges with their ground state (4 atoms, 196 k-points, 9×9×9 k-mesh for the density and further k-points of its own for the field's response): 57 s on 16 vCPUs (AMD EPYC).", "pydefect, finite-size charge corrections, 7 runs: 2 s each on 4 vCPUs (Intel Xeon), summing to 14 s.", "Its runs, timed or not, include those on the perfect crystal, and any on an element, but not those behind its hull of competing phases."]}}